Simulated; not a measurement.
{"formula": "Tl2RhNp3O12", "space_group": "P1", "property": "relaxed structure and formation energy", "method": {"name": "r²SCAN+U (U = 1 eV on Np)", "program": "dft", "known_error": "On 18 oxides and halides of Np and Pu in our tests, each left out of the fit of its elements' energies, it missed measured formation enthalpies by 0.04 eV per atom on average, but, partly against estimated enthalpies, it put some halides 0.05 to 0.27 too low."}, "notes": ["A learned potential took the relaxation's first steps, and DFT finished it. No distortion of lower symmetry was looked for, except any that an order of spins or orbitals brings, so the crystal may be unstable against one.", "The values with spin–orbit coupling rest on a further run, with no atom moved and the spins started along c. All the others leave it out.", "The hull is built from a list of measured and predicted phases of these elements, in the same method. Most of those were relaxed by a learned potential and then loosely by DFT, which in a few left the potential's cell as it was.", "The energies of the metals with a U, and of O₂, F₂ and Cl₂, each have a shift that is fitted to measured formation enthalpies.", "A label such as Tl1 counts that element's sites, in the structure's order.", "The formation energy is relative to hcp Tl, fcc Rh, Np's fitted energy and O₂'s fitted energy.", "Our list of phases has no other structure of this formula, so none was compared.", "The moments on neptunium are the spins alone, without the orbital moment, which opposes the spin and is usually as large or larger. The real moments on neptunium, and their order, may be quite different, or they may vanish.", "Neptunium has no stable isotope, so this crystal is radioactive.", "The formation energy isn't corrected for spin–orbit coupling.", "The magnetic orders were compared without spin–orbit coupling, which is strong on Rh, and can change which is lowest.", "r²SCAN+U can choose the wrong magnetic order, or give one to a crystal that really has none."], "caution": "Some of these results are doubtful; see the notes after them.", "structure": {"cell": {"a": 7.493, "b": 7.495, "c": 7.503, "alpha": 63.16, "beta": 63.31, "gamma": 63.52}, "sites": [["Tl", "1a", 0, 0, 0], ["Tl", "1a", 0.3302, 0.3325, 0.193], ["Rh", "1a", 0.5309, 0.787, 0.6067], ["Np", "1a", 0.0314, 0.7862, 0.6045], ["Np", "1a", 0.5341, 0.2872, 0.6067], ["Np", "1a", 0.5341, 0.7838, 0.1063], ["O", "1a", 0.1927, 0.8478, 0.3017], ["O", "1a", 0.2283, 0.852, 0.6602], ["O", "1a", 0.2402, 0.4435, 0.664], ["O", "1a", 0.4543, 0.7435, 0.9125], ["O", "1a", 0.4743, 0.0915, 0.9456], ["O", "1a", 0.48, 0.0843, 0.5342], ["O", "1a", 0.5769, 0.4935, 0.6828], ["O", "1a", 0.5817, 0.4803, 0.269], ["O", "1a", 0.5968, 0.8375, 0.3016], ["O", "1a", 0.8275, 0.1291, 0.5494], ["O", "1a", 0.8312, 0.7313, 0.5491], ["O", "1a", 0.8721, 0.7344, 0.9045]], "relaxed_in": "r²SCAN+U (U = 1 eV on Np)", "before_relaxation": {"source": "a calculated one from the Alexandria database", "space_group": "R-3m", "cell": {"a": 7.881, "c": 17.85}, "sites": [["Tl", "6c", 0, 0, 0.3467], ["Rh", "3a", 0, 0, 0], ["Np", "9d", 0.5, 0, 0.5], ["O", "18h", 0.1225, 0.8775, 0.9376], ["O", "18h", 0.1248, 0.8752, 0.1962]]}}, "values": {"formation_energy_eV_per_atom": -2.2, "energy_above_hull_meV_per_atom": 96, "band_gap_eV": 0.23, "gap_is_direct": false, "least_direct_gap_eV": 0.34, "density_g_per_cm3": 7.34, "volume_Å3_per_atom": 17.77, "magnetic_order": "ferrimagnetic", "kind_of_order_is_decided_in_this_method": false, "net_moment_μB_per_formula_unit": 0.0, "band_gap_with_spin_orbit_eV": 0.23, "dimensions_of_bonding": 3, "is_polar": true, "nearest_neighbours_Å": {"Rh–O": 1.91, "Np–O": 1.93, "Tl–O": 2.71}, "neighbours": {"Tl1": "5 O at 2.76 to 3.22 Å [1 more O at 3.57 Å]", "Tl2": "6 O at 2.71 to 3.32 Å [1 more O at 3.69 Å]", "Rh": "6 O at 1.91 to 2.00 Å [RhO₆ octahedron, angles 86 to 94°]", "Np1 and Np3": "6 O (4 at 1.96 to 2.01 and 2 at 2.25 to 2.29 Å) [NpO₆ octahedron, uneven bonds, angles 87 to 93°]", "Np2": "6 O at 1.93 to 2.24 Å [NpO₆ octahedron, uneven bonds, angles 86 to 94°]", "O1, O8 and O12": "2 Np (1 at 1.96 to 1.99 and 1 at 2.23 to 2.26 Å) (136 to 138° apart) and 1 Tl at 2.77 to 3.00 Å", "O2 and O6": "1 Rh at 1.93 to 1.98 Å, 1 Np at 2.00 to 2.07 Å and 1 Tl at 2.76 to 2.77 Å", "O3 and O10": "2 Np (1 at 1.93 and 1 at 2.28 to 2.29 Å) (138 to 139° apart)", "O4 and O9": "1 Np at 1.96 to 1.97 Å, 1 Rh at 2.00 Å and 2 Tl at 3.00 to 3.25 Å", "O5": "2 Np at 2.01 and 2.24 Å (136° apart) and 1 Tl at 2.71 Å", "O7 and O11": "1 Rh at 1.91 to 1.97 Å and 1 Np at 1.96 to 2.05 Å"}, "shortest_distances_of_other_pairs_Å": {"Rh–Np": 3.74, "Tl–Np": 3.84, "Tl–Rh": 3.89, "Np–Np": 3.92}, "lowest_mixture_of_other_formulas": [{"formula": "Np2O5", "space_group": "C2/c", "share_of_atoms": 0.389, "formation_energy_eV_per_atom": -3.232, "structure_is_from": "the Materials Project"}, {"formula": "Tl2Np2O7", "space_group": "Imma", "share_of_atoms": 0.306, "formation_energy_eV_per_atom": -2.406, "structure_is_by_analogy": true}, {"formula": "Tl2Rh2O7", "space_group": "Fd-3m", "share_of_atoms": 0.306, "formation_energy_eV_per_atom": -0.996, "structure_is_from": "Alexandria"}], "energy_above_that_mixture_meV_per_atom": 96}, "notes_on_the_results": {"notes": ["The crystal's relaxation began in space group R-3m with 18 atoms in the primitive cell, and didn't keep that symmetry.", "Through its 5 O, Tl1 shares edges with 1 Rh and 3 Np, and corners with 2 Tl (Tl–O–Tl 85 to 90°), 1 Rh and 1 Np. Through its 6 O, Tl2 shares edges with 2 Rh and 4 Np, and corners with 2 Tl (Tl–O–Tl 85 to 90°). Through its 6 O, Rh shares edges with 3 Tl, and corners with 1 Tl and 6 Np. Through its 6 O, Np1 shares an edge with 1 Tl, and corners with 1 Tl, 2 Rh and 4 Np (Np–O–Np 137 to 139°). Through its 6 O, Np2 shares edges with 2 Tl, and corners with 2 Rh and 4 Np (Np–O–Np 136 to 139°). Through its 6 O, Np3 shares edges with 4 Tl, and corners with 2 Rh and 4 Np (Np–O–Np 136 to 138°).", "Against the structure on which the magnetic orders were first compared, the lowest one's relaxation shifts atoms by up to 0.97 Å.", "The magnetic order is in doubt, since the runs that ranked the orders may have filled the orbitals differently.", "Occupations of the f shells' natural orbitals, out of 1 for each spin, with U = 1 eV on Np: Np1, majority 1.00, 0.44, 0.42, 0.23, 0.18, 0.13, 0.11 and minority 0.33, 0.30, 0.17, 0.15, 0.13, 0.10, 0.00; Np3, majority 1.00, 0.44, 0.41, 0.23, 0.18, 0.13, 0.11 and minority 0.32, 0.31, 0.17, 0.16, 0.12, 0.10, 0.00; Np2, majority 0.99, 0.48, 0.40, 0.23, 0.17, 0.12, 0.09 and minority 0.37, 0.25, 0.18, 0.15, 0.13, 0.09, 0.00. These 5f orbitals are found without spin–orbit coupling, which would mix them, so the real states are combinations of them.", "The electrons with a U may settle in several states, and this is the lowest that a search found in this cell.", "The band gap is indirect, from Γ to the zone-boundary point k = (0, 0.5, 0.5). Both edges of the gap belong to the spin of the negative moments. The least direct gap within one spin lies at a point near k = (0.2, 0.59, 0.58). Here k is in the reciprocal axes of the conventional cell.", "Spin–orbit coupling changes the gap by at most a third, and on average narrows the direct gaps by under a third of the least one, so the bands are taken not to be inverted by it.", "The crystal has moments on Rh, which has no U, and in our tests on such compounds so narrow a gap in r²SCAN+U was typically a seventh of HSE06's."]}, "run_times": {"relaxation_and_ground_state": ["The learned potential PET-OMat, first guess at the structure, which DFT may not use (18 atoms): 15 s on 4 vCPUs (AMD EPYC).", "r²SCAN+U single point, 7 runs (18 atoms): from 34 s to 83 s (both of those: 3×3×3 k-mesh, spin-polarised) on 4 vCPUs (Intel Xeon), summing to 6.7 min.", "r²SCAN+U single point, 72 runs: from 16 s (18 atoms, 108 k-points, spin-polarised, light settings) to 12 min (36 atoms, 54 k-points, spin-polarised, light settings) on 16 vCPUs, summing to 2.4 h.", "r²SCAN+U search for the lowest filling of the orbitals, 3 runs (spin-polarised, light settings): from 2.1 min (36 atoms, 4 k-points) to 9.0 min (18 atoms, 12 k-points) on 4 vCPUs (Intel Xeon), summing to 14 min.", "r²SCAN+U relaxation, 20 runs (spin-polarised): from 88 s (18 atoms, 5×5×5 k-mesh, 2 steps) to 53 min (36 atoms, 75 k-points, 14 steps) on 16 vCPUs, summing to 5.5 h.", "r²SCAN+U relaxation (36 atoms, 216 k-points, spin-polarised, 2 steps): 30 min on 32 vCPUs (Intel Xeon).", "r²SCAN+U relaxation, unconverged (36 atoms, 75 k-points, spin-polarised, 30 steps): 2.2 h on 16 vCPUs (Intel Xeon).", "r²SCAN+U single point with band energies, 3 runs (18 atoms, spin-polarised): from 2.2 min (48 k-points, bands at 19 k-points) to 4.5 min (5×5×5 k-mesh, bands at 231 k-points) on 16 vCPUs (Intel Xeon), summing to 9.5 min.", "r²SCAN+U+SOC single point with band energies (18 atoms, 48 k-points, bands at 19 k-points): 9.0 min on 16 vCPUs (Intel Xeon).", "r²SCAN+U+SOC single point with band energies (18 atoms, 48 k-points, with a search for the band edges over many further k-points): 33 min on 32 vCPUs (Intel Xeon).", "Together these used 202 vCPU-hours."]}}